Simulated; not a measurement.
{"formula": "VCo15Ni4", "space_group": "P4/mmm", "property": "relaxed structure and formation energy", "method": {"name": "r²SCAN", "program": "dft", "known_error": "On magnetic metals in our tests, it missed measured formation enthalpies by 0.08 eV per atom and volumes by 2% on average. Its competing phases and elements may have used any of our builds. Put on one zero, their energies agreed within 0.13 meV per atom in nine of ten, but about one magnetic run in fifty ended in another state."}, "notes": ["A learned potential took the relaxation's first steps, and DFT finished it. No distortion of lower symmetry was looked for, except any that an order of spins or orbitals brings, so the crystal may be unstable against one.", "The hull is built from a list of measured and predicted phases of these elements, in the same method. Most of those were relaxed by a learned potential and then loosely by DFT, which in a few left the potential's cell as it was.", "In our tests the cohesive energies of 22 transition metals missed by 0.4 eV per atom on average, and a compound carries its elements' errors in proportion.", "The states at the Fermi level are averaged over about 0.1 eV.", "A label such as Co1 counts that element's sites, in the structure's order.", "The formation energy is relative to bcc V, ferromagnetic fcc Co (lower in r²SCAN than its usual form) and ferromagnetic fcc Ni.", "Our list of phases has no other structure of this formula, so none was compared.", "r²SCAN puts the magnetic metals Cr, Fe and Co too low in energy beside many of their compounds, so one that has been made can seem unstable, most of all where that element is among its competing phases. In our tests, the formation energies of CoSb, Co₂P, Zr₂Co, HfCo₂, FeGe, FeSi and Cr₃Si lay about 0.1 to 0.2 eV per atom above measured ones, but those of Pt's alloys with Cr or Fe (CrPt₃, FePt, FePt₃ and Fe₃Pt) lay about as far below.", "r²SCAN can give a metal moments that are too large, or that the real one lacks, and can choose the wrong order."], "structure": {"cell": {"a": 3.502, "c": 17.575}, "sites": [["V", "1a", 0, 0, 0], ["Co", "1c", 0.5, 0.5, 0], ["Co", "2e", 0, 0.5, 0.5], ["Co", "2h", 0.5, 0.5, 0.2016], ["Co", "2h", 0.5, 0.5, 0.4003], ["Co", "4i", 0, 0.5, 0.1035], ["Co", "4i", 0, 0.5, 0.3014], ["Ni", "2g", 0, 0, 0.2025], ["Ni", "2g", 0, 0, 0.401]], "relaxed_in": "r²SCAN", "before_relaxation": {"source": "a calculated one from the Alexandria database", "space_group": "P4/mmm", "cell": {"a": 3.531, "c": 17.568}, "sites": [["V", "1a", 0, 0, 0], ["Co", "1c", 0.5, 0.5, 0], ["Co", "2e", 0, 0.5, 0.5], ["Co", "2h", 0.5, 0.5, 0.2003], ["Co", "2h", 0.5, 0.5, 0.4004], ["Co", "4i", 0, 0.5, 0.1017], ["Co", "4i", 0, 0.5, 0.3003], ["Ni", "2g", 0, 0, 0.2011], ["Ni", "2g", 0, 0, 0.4002]]}}, "values": {"formation_energy_eV_per_atom": 0.001, "energy_above_hull_meV_per_atom": 50, "cohesive_energy_eV_per_atom": 4.71, "band_gap_eV": 0.0, "states_at_fermi_level_per_eV_per_atom": 0.85, "unenhanced_sommerfeld_coefficient_mJ_per_K2_per_mol_of_atoms": 2.0, "density_g_per_cm3": 9.01, "volume_Å3_per_atom": 10.78, "magnetic_order": "ferrimagnetic", "kind_of_order_is_decided_in_this_method": true, "net_moment_μB_per_formula_unit": 27.65, "dimensions_of_bonding": 3, "is_polar": false, "nearest_neighbours_Å": {"Co–Co": 2.46, "Co–Ni": 2.47, "V–Co": 2.48}, "neighbours": {"V": "12 Co (4 at 2.48 and 8 at 2.52 Å) [cuboctahedron]", "Co1": "4 V at 2.48 Å and 8 Co at 2.52 Å [cuboctahedron]", "Co2, Co3, Co4 and Co6": "4 Ni at 2.47 to 2.48 Å and 8 Co at 2.46 to 2.48 Å [cuboctahedron]", "Co5": "8 Co (2 at 2.46, 4 at 2.48 and 2 at 2.52 Å), 2 Ni at 2.47 Å and 2 V at 2.52 Å [cuboctahedron]", "Ni1 and Ni2": "12 Co at 2.47 to 2.48 Å [cuboctahedron]"}, "shortest_distances_of_other_pairs_Å": {"Ni–Ni": 3.48, "V–V": 3.5, "V–Ni": 3.56}, "lowest_mixture_of_other_formulas": [{"formula": "Co", "share_of_atoms": 0.6}, {"formula": "Co3Ni", "space_group": "P6_3/mmc", "share_of_atoms": 0.2, "formation_energy_eV_per_atom": -0.021, "structure_is_from": "the Materials Project"}, {"formula": "VNi3", "space_group": "I4/mmm", "share_of_atoms": 0.2, "formation_energy_eV_per_atom": -0.223, "structure_is_from": "the Materials Project"}], "energy_above_that_mixture_meV_per_atom": 50}, "run_times": {"relaxation_and_ground_state": ["The learned potential PET-OMat, first guess at the structure, which DFT may not use (20 atoms): 14 s on 4 vCPUs (Intel Xeon).", "r²SCAN single point, 4 runs (20 atoms, spin-polarised): from 2.4 min (50 k-points) to 4.8 min (144 k-points, light settings) on 4 vCPUs (Intel Xeon), summing to 14 min.", "r²SCAN single point (20 atoms, 144 k-points, spin-polarised, light settings): 94 s on 16 vCPUs (AMD EPYC).", "r²SCAN relaxation, 2 runs (20 atoms, 256 k-points, spin-polarised): 15 s (2 steps) and 92 s (5 steps) on 16 vCPUs.", "r²SCAN single point, 47 runs (20 atoms, 144 k-points, light settings): from 35 s to 4.8 min (spin-polarised) on 4 vCPUs (Intel Xeon), summing to 96 min.", "r²SCAN single point, 41 runs (20 atoms, spin-polarised): from 11 s to 2.3 min (both of those: 144 k-points, light settings) on 16 vCPUs, summing to 39 min.", "r²SCAN single point, with its SCF unconverged (20 atoms, 144 k-points, spin-polarised, light settings): 13 min on 4 vCPUs (Intel Xeon).", "r²SCAN single point with band energies (20 atoms, 968 k-points, bands at 130 k-points, spin-polarised): 2.0 min on 16 vCPUs (Intel Xeon).", "Together these used 20 vCPU-hours."]}}